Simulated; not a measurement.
{"formula": "RbAsO2", "space_group": "Pbcm", "property": "orbital make-up of the electronic states", "method": {"name": "r²SCAN, with Löwdin's projections of the states", "program": "our DFT code", "known_error": "In our tests on 61 crystals, our DFT code and VASP agreed within 0.05 eV on a centre and 1 point on a share nine times in ten, but another choice of orbitals often changes a share by 10 to 60% of itself, and typically moves a centre by 0.1 eV, or by 0.3 for an early metal's d and 0.7 for a metal's p."}, "notes": ["Our DFT code projects the states on free atoms' orbitals, made orthogonal by Löwdin's method, and our own script averages over energy, so counts and shares are approximate.", "A shell's centre is the mean energy of the middle 80% of its filled states, over all its element's atoms, and its marks are the means around their 10% and 90% points. Its count includes its share of the bonds, so a formally empty shell has one too.", "What a shell has below the lowest energy that is counted, as in the 2s bands of N, O and F, is left out, so its count can be short.", "Energies are from the valence-band top, and states are counted down to −12 eV, or −17 for Rb 4p and As 4s. A shell may have gaps between its marks, so its centre is a mean and needn't be a level. Weight in a distant band can pull a mark far out, and the centre too.", "The shares of the highest filled and the lowest empty state are means over any states that are degenerate with them. Those within 0.3 eV can differ, since a flatter band nearby can outweigh that state.", "The rest of the states lies in shells that aren't named, such as most elements' outer s, or in no orbital, as between the atoms. Most metals' empty p shells aren't projected on, so their neighbours' counts and shares take in part of that weight.", "These states are calculated without spin–orbit coupling, which would split Rb 4p.", "The remaining notes are on the crystal's structure and ground state.", "The gap in r²SCAN is typically 20 to 30% too narrow, by our tests."], "structure": {"cell": {"a": 7.433, "b": 7.807, "c": 5.486}, "sites": [["Rb", "4d", 0.139, 0.1011, 0.25], ["As", "4d", 0.3494, 0.6357, 0.25], ["O", "4c", 0.7688, 0.25, 0], ["O", "4d", 0.2236, 0.4558, 0.25]], "relaxed_in": "r²SCAN", "starting_structure": "a measured one from the Crystallography Open Database"}, "values": {"filled_shells": {"Rb 4p": {"electrons_per_atom": 6.0, "centre_eV": -9.22, "lower_mark_eV": -9.6, "upper_mark_eV": -8.8}, "As 4s": {"electrons_per_atom": 1.3, "centre_eV": -6.84, "lower_mark_eV": -10.1, "upper_mark_eV": -0.2}, "As 4p": {"electrons_per_atom": 1.8, "centre_eV": -3.36, "lower_mark_eV": -6.1, "upper_mark_eV": -0.4}, "O 2p": {"electrons_per_atom": 5.0, "centre_eV": -2.4, "lower_mark_eV": -6.4, "upper_mark_eV": -0.3}}, "shares_within_0.3_eV_of_the_valence_band_top_percent": {"O 2p": 70, "As 4p": 14, "As 4s": 11, "the rest": 5}, "shares_within_0.3_eV_of_the_conduction_band_bottom_percent": {"As 4p": 55, "O 2p": 24, "As 4s": 1, "the rest": 21}, "shares_of_the_highest_filled_state_percent": {"O 2p": 70, "As 4p": 14, "As 4s": 12, "the rest": 4}, "shares_of_the_lowest_empty_state_percent": {"As 4p": 55, "O 2p": 25, "the rest": 20}}, "ground_state": {"method": "r²SCAN", "program": "our DFT code", "energy_above_hull_meV_per_atom": 0, "magnetic_order": "none"}, "notes_on_the_results": {"notes": ["The highest energy at which Rb 4p holds most of the states is −8.72 eV, with no empty range between that and the next filled states."]}, "run_times": {"this_property": ["Our DFT code, r²SCAN single point with density of states (16 atoms, 80 k-points, 560-point k-mesh for the density of states): 30 s on 16 vCPUs (AMD EPYC)."]}}